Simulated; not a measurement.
{"formula": "CuGaTe2", "space_group": "I-42d", "property": "the elastic constants, and the bulk, shear and Young's moduli", "method": {"name": "small strains, starting from the crystal as relaxed in vdW-DF2", "program": "VASP 6.6.1", "run_in": "vdW-DF2", "as_run": ["VASP strained the relaxed crystal, in vdW-DF2."], "in_general": "The cell is strained slightly along each independent direction, its atoms are relaxed, and the elastic constants are read from the stresses, in the ground state's own method and magnetic order. The moduli are Hill's means for a dense polycrystal at 0 K. They say how a perfect crystal gives at first, and nothing of when it yields or breaks. Our DFT code, VASP or ABINIT gives the forces and stresses, and our own scripts fit the constants to them. Outside our DFT code they also relax the atoms, and they correct VASP's stress for its cutoff."}, "notes": ["VASP strained the relaxed crystal, in vdW-DF2."], "structure": {"cell": {"a": 6.309, "c": 12.61}, "sites": [["Cu", "4a", 0, 0, 0], ["Ga", "4b", 0, 0, 0.5], ["Te", "8d", 0.2378, 0.25, 0.125]], "relaxed_in": "vdW-DF2", "starting_structure": "a calculated one from the Materials Project"}, "values": {"bulk_modulus_in_GPa": 36, "shear_modulus_in_GPa": 19, "Young's_modulus_in_GPa": 49}, "notes_on_the_results": {"notes": ["Elastic constants in GPa (atoms relaxed under strains of about 2%, x along a and y in the plane of a and b): C₁₁ = 52.1, C₁₂ = 27.6, C₁₃ = 27.4, C₃₃ = 51.8, C₄₄ = 25.7, C₆₆ = 25.9.", "A polycrystal, by Hill's mean: bulk modulus 35.6 GPa, shear modulus 19.1 GPa, Young's modulus 48.7 GPa, Poisson's ratio 0.27."]}, "run_times": {"this_calculation": ["The learned potential PET-OMat, finite-difference Hessian to precondition DFT's relaxation, 4 runs (8 atoms): 9 to 11 s each on 4 vCPUs (Intel Xeon), summing to 39 s.", "VASP, vdW-DF2 relaxation in a fixed cell for the elastic constants, 4 runs (8 atoms, 11×11×11 k-mesh, 3 steps): 13 to 31 min each on 16 vCPUs, summing to 90 min.", "Together these used 24 vCPU-hours."]}}